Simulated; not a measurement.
{"material": "YSb on Ge(110)", "family": "metallic compounds on silicon and germanium", "design": {"semiconductor": "Ge", "face": "(110)", "contact": "YSb"}, "name": "YSb on Ge(110)", "semiconductor": "Ge", "semiconductor_face": "(110)", "contact": "YSb", "contact_structure": "rock salt", "contact_space_group": "Fm-3m", "spin": "none, so any magnetic order is left out", "terminating_element": null, "segregated_element": null, "method": "Periodic cells of alternating semiconductor and contact, each with two interfaces and its own orientation of the contact, which takes the strain. The learned potential PET-MAD chose each cell's endings and arrangement. Our DFT code then relaxed all but the semiconductor's middle in r²SCAN (PAW, 480 eV). A barrier joins r²SCAN's Fermi level to the bulk's HSE06 band edges through the electrostatic potential in that middle, with spin–orbit coupling in the valence edge. It and the interface energy are means of the cell's two interfaces. The interface energy is against the bulk semiconductor and the strained contact, whose strain energy is the learned potential's, at the chemical potentials given, which are in the middle of any range that is left free, and against the pure element for any added atoms. That with no reservoir has each cell at the potentials that favour it least, of those that the two crystals allow. A relaxation has settled once its forces are under 0.12 eV/Å and the next step promises under 0.03 eV, or once they are under 0.35 eV/Å and two steps have gained under 0.03 eV.", "check_against_measurements": {"summary": "This method failed its comparison with measurements on such contacts. Against published barriers of 12 compound contacts on Si and Ge, half of them sputtered nitrides and most with one reading, it was 0.30 eV off (root mean square). The difference between two contacts was 0.36 eV off, which is worse than the 0.26 eV of predicting none, and had the right sign in only 7 of 18 pairs that differ by 0.2 eV or more. Three of the nitrides, including the worst miss, had an amorphous layer at the interface, which the calculation lacks, but it fails without them too. SiGe and interface energies are unchecked. So these values are this method's, and aren't known to be a real contact's.", "properties": {}}, "known_limit": "In the comparison with measurements, six of the seven contacts on Ge whose electron barriers were calculated under 0.35 eV measure 0.49 to 0.60 eV. So a low calculated electron barrier on Ge, or a high one for holes, is probably not a real contact's.", "notes": ["every interface is clean and at 0 K; the search lets the outer 3 to 4 Å of each crystal mix, which for a reactive metal can take up most or all of the contact, as that may be only 11 Å thick", "the search is short and can miss the lowest arrangement, and the barriers have no image lowering or band bending", "the k-mesh is shifted to leave out the zone's centre, so states at a band's very edge aren't sampled; a negative barrier means that the Fermi level lies in the band, and its size is rough", "VASP supplied the band edges' small steps from the k-mesh to the true extrema, and the spin–orbit shift"], "caution": "Some of these results are doubtful; see the notes after them.", "electron_barrier_eV": 0.55, "hole_barrier_eV": 0.11, "hse06_band_gap_eV": 0.65, "interface_energy_J_per_m2": 0.73, "interface_energy_with_no_reservoir_J_per_m2": 1.32, "values_are": "means over the cells", "cells_without_a_result": 0, "barrier_standard_error_eV": 0.08, "barrier_standard_error_is": "from the 0.14 eV by which such a contact's cells usually scatter", "chemical_potentials_against_the_elements_eV": {"Ge": 0.0, "Y": -1.42, "Sb": -1.42}, "cells": [{"contact_face": "(111)", "contact_strains_percent": [5.5, 3.4], "area_angstrom2": 91.1, "formula": "Ge100Sb20Y26", "electron_barrier_eV": 0.49, "hole_barrier_eV": 0.16, "interface_energy_J_per_m2": 0.58, "rough_electron_barriers_at_the_semiconductors_upper_and_lower_faces_from_the_field_in_its_middle_eV": [0.25, 0.73], "k_mesh": [4, 2, 1], "largest_force_eV_per_angstrom": 0.071, "relaxation_settled": true, "thickest_mixed_layer_angstrom": 1.3, "contact_atoms": 46, "contact_atoms_over_3.6_angstrom_from_the_semiconductors": 33, "structure_from_the_learned_potential": {"lattice_angstrom": [[-8.027, 0.0, 0.0], [-4.013, -11.351, 0.0], [-0.826, -4.504, 40.947]], "species": ["Sb", "Sb", "Sb", "Sb", "Sb", "Y", "Y", "Y", "Y", "Y", "Ge", "Ge", "Ge", "Ge", "Ge", "Ge", "Ge", "Ge", "Ge", "Ge", "Ge", "Ge", "Ge", "Ge", "Ge", "Ge", "Ge", "Ge", "Ge", "Ge", "Ge", "Ge", "Ge", "Ge", "Ge", "Ge", "Ge", "Ge", "Ge", "Ge", "Ge", "Ge", "Ge", "Ge", "Ge", "Ge", "Ge", "Ge", "Ge", "Ge", "Ge", "Ge", "Ge", "Ge", "Ge", "Ge", "Ge", "Ge", "Ge", "Ge", "Ge", "Ge", "Ge", "Ge", "Ge", "Ge", "Ge", "Ge", "Ge", "Ge", "Ge", "Ge", "Ge", "Ge", "Ge", "Ge", "Ge", "Ge", "Ge", "Ge", "Ge", "Ge", "Ge", "Ge", "Ge", "Ge", "Ge", "Ge", "Ge", "Ge", "Ge", "Ge", "Ge", "Ge", "Ge", "Ge", "Ge", "Ge", "Ge", "Ge", "Ge", "Ge", "Ge", "Ge", "Ge", "Ge", "Ge", "Ge", "Ge", "Y", "Ge", "Y", "Y", "Y", "Y", "Y", "Sb", "Sb", "Sb", "Sb", "Sb", "Y", "Y", "Y", "Y", "Y", "Sb", "Sb", "Sb", "Sb", "Sb", "Y", "Y", "Y", "Y", "Y", "Sb", "Sb", "Sb", "Sb", "Sb", "Y", "Y", "Y", "Y", "Y"], "cartesian_positions_angstrom": [[-8.912, -9.548, -14.531], [-4.883, -7.323, -14.543], [-0.771, -0.531, -14.507], [-8.984, -5.157, -14.323], [-4.783, -2.835, -14.156], [-6.173, -9.578, -13.028], [-6.416, -5.4, -12.644], [-6.086, -0.27, -12.688], [-1.869, -2.681, -12.634], [-10.469, -7.485, -12.616], [-7.006, -2.725, -11.65], [-7.822, -7.774, -11.315], [-3.896, -9.836, -11.174], [-3.872, -0.147, -10.415], [-0.429, -0.897, -10.548], [-3.99, -5.817, -10.366], [-9.566, -9.482, -10.232], [-2.028, -4.257, -10.19], [-6.297, -9.538, -10.088], [-6.014, -4.274, -9.915], [-8.063, -5.731, -9.851], [-3.96, -1.362, -8.149], [-4.011, -7.004, -8.139], [-10.048, -8.491, -8.011], [-8.074, -1.444, -8.107], [-2.027, -2.929, -8.072], [-5.994, -2.776, -7.982], [-5.995, -8.443, -7.941], [-8.037, -7.13, -7.883], [-10.033, -9.932, -6.02], [-6.02, -9.932, -6.02], [-6.02, -4.257, -6.02], [-2.007, -4.257, -6.02], [-8.027, -5.676, -6.02], [-4.013, -5.676, -6.02], [-8.027, -11.351, -6.02], [-4.013, -11.351, -6.02], [-8.027, -7.095, -4.013], [-4.013, -7.095, -4.013], [-4.013, -1.419, -4.013], [-8.027, -1.419, -4.013], [-6.02, -2.838, -4.013], [-2.007, -2.838, -4.013], [-6.02, -8.514, -4.013], [-10.033, -8.514, -4.013], [-6.02, -4.257, -2.007], [-2.007, -4.257, -2.007], [-6.02, -9.932, -2.007], [-10.033, -9.932, -2.007], [-8.027, -11.351, -2.007], [-4.013, -11.351, -2.007], [-4.013, -5.676, -2.007], [-8.027, -5.676, -2.007], [-4.013, -1.419, 0.0], [-8.027, -1.419, 0.0], [-4.013, -7.095, 0.0], [-8.027, -7.095, 0.0], [-6.02, -8.514, 0.0], [-10.033, -8.514, 0.0], [-2.007, -2.838, 0.0], [-6.02, -2.838, 0.0], [-6.02, -9.932, 2.007], [-10.033, -9.932, 2.007], [-2.007, -4.257, 2.007], [-6.02, -4.257, 2.007], [-4.013, -5.676, 2.007], [-8.027, -5.676, 2.007], [-4.013, -11.351, 2.007], [-8.027, -11.351, 2.007], [-4.013, -7.095, 4.013], [-8.027, -7.095, 4.013], [-8.027, -1.419, 4.013], [-4.013, -1.419, 4.013], [-2.007, -2.838, 4.013], [-6.02, -2.838, 4.013], [-10.033, -8.514, 4.013], [-6.02, -8.514, 4.013], [-2.007, -4.257, 6.02], [-6.02, -4.257, 6.02], [-10.033, -9.932, 6.02], [-6.02, -9.932, 6.02], [-4.013, -11.351, 6.02], [-8.027, -11.351, 6.02], [-8.027, -5.676, 6.02], [-4.013, -5.676, 6.02], [-8.063, -7.123, 8.007], [-3.987, -7.123, 8.024], [-6.025, -8.499, 8.018], [-4.004, -1.393, 8.031], [-8.034, -1.403, 8.038], [-6.005, -2.813, 8.025], [-2.018, -2.827, 8.039], [-10.041, -8.579, 8.074], [-8.037, -5.622, 9.925], [-5.985, -4.312, 9.958], [-3.982, -5.727, 10.023], [-2.036, -4.234, 10.049], [-12.016, -11.327, 10.075], [-4.053, -0.044, 10.097], [-6.056, -9.81, 10.098], [-9.993, -9.86, 10.212], [-8.019, -1.761, 11.887], [-7.968, -6.687, 12.071], [-4.264, -1.545, 12.164], [-6.017, -3.296, 12.183], [-3.922, -6.861, 12.197], [-6.016, -8.332, 12.247], [-2.222, -3.111, 12.262], [-9.87, -8.443, 12.269], [-6.08, -11.242, 12.6], [-7.612, -0.314, 13.986], [-4.154, -4.773, 14.339], [-3.886, -8.843, 14.344], [-8.12, -3.202, 14.459], [-8.17, -7.598, 14.638], [-4.854, -0.458, 14.817], [-1.754, -0.538, 15.809], [-9.667, -5.204, 16.14], [-5.574, -7.123, 16.189], [-5.63, -2.911, 16.329], [-9.682, -9.482, 16.474], [-7.123, -0.537, 17.893], [-6.882, -9.522, 17.93], [-3.011, -7.239, 18.04], [-7.031, -5.093, 17.993], [-2.907, -2.838, 17.89], [-4.32, -9.606, 19.649], [-8.307, -7.336, 19.695], [-4.326, -4.993, 19.68], [-8.357, -2.774, 19.631], [-4.322, -0.501, 19.531], [-5.646, -2.722, 21.359], [-1.73, -0.518, 21.341], [-9.656, -9.607, 21.371], [-5.621, -7.309, 21.398], [-9.683, -5.061, 21.394], [-7.068, -0.463, 23.049], [-6.998, -9.568, 23.091], [-2.947, -7.328, 23.117], [-6.994, -5.069, 23.084], [-3.038, -2.782, 23.081], [-4.373, -5.118, 24.846], [-8.349, -2.78, 24.697], [-4.423, -0.444, 24.727], [-4.346, -9.495, 24.871], [-8.26, -7.362, 24.883]]}, "structure_relaxed_in_r2scan": {"lattice_angstrom": [[-8.027, 0.0, 0.0], [-4.013, -11.351, 0.0], [-0.792, -4.48, 40.94]], "species": ["Sb", "Sb", "Sb", "Sb", "Sb", "Y", "Y", "Y", "Y", "Y", "Ge", "Ge", "Ge", "Ge", "Ge", "Ge", "Ge", "Ge", "Ge", "Ge", "Ge", "Ge", "Ge", "Ge", "Ge", "Ge", "Ge", "Ge", "Ge", "Ge", "Ge", "Ge", "Ge", "Ge", "Ge", "Ge", "Ge", "Ge", "Ge", "Ge", "Ge", "Ge", "Ge", "Ge", "Ge", "Ge", "Ge", "Ge", "Ge", "Ge", "Ge", "Ge", "Ge", "Ge", "Ge", "Ge", "Ge", "Ge", "Ge", "Ge", "Ge", "Ge", "Ge", "Ge", "Ge", "Ge", "Ge", "Ge", "Ge", "Ge", "Ge", "Ge", "Ge", "Ge", "Ge", "Ge", "Ge", "Ge", "Ge", "Ge", "Ge", "Ge", "Ge", "Ge", "Ge", "Ge", "Ge", "Ge", "Ge", "Ge", "Ge", "Ge", "Ge", "Ge", "Ge", "Ge", "Ge", "Ge", "Ge", "Ge", "Ge", "Ge", "Ge", "Ge", "Ge", "Ge", "Ge", "Ge", "Ge", "Y", "Ge", "Y", "Y", "Y", "Y", "Y", "Sb", "Sb", "Sb", "Sb", "Sb", "Y", "Y", "Y", "Y", "Y", "Sb", "Sb", "Sb", "Sb", "Sb", "Y", "Y", "Y", "Y", "Y", "Sb", "Sb", "Sb", "Sb", "Sb", "Y", "Y", "Y", "Y", "Y"], "cartesian_positions_angstrom": [[-8.921, -9.573, -14.509], [-4.928, -7.354, -14.5], [-0.804, -0.552, -14.517], [-9.012, -5.17, -14.338], [-4.81, -2.865, -14.192], [-6.196, -9.633, -13.006], [-6.456, -5.366, -12.653], [-6.109, -0.321, -12.714], [-1.922, -2.674, -12.623], [-10.456, -7.463, -12.661], [-7.069, -2.733, -11.631], [-7.857, -7.794, -11.3], [-3.893, -9.87, -11.201], [-3.805, -0.163, -10.438], [-0.423, -0.926, -10.507], [-3.986, -5.83, -10.346], [-9.578, -9.495, -10.207], [-2.038, -4.237, -10.173], [-6.277, -9.507, -10.068], [-6.001, -4.29, -9.922], [-8.07, -5.725, -9.869], [-3.942, -1.358, -8.15], [-4.008, -6.996, -8.123], [-10.048, -8.481, -7.994], [-8.062, -1.456, -8.082], [-2.018, -2.926, -8.061], [-5.983, -2.782, -7.996], [-5.993, -8.426, -7.923], [-8.038, -7.113, -7.899], [-10.033, -9.932, -6.02], [-6.02, -9.932, -6.02], [-6.02, -4.257, -6.02], [-2.007, -4.257, -6.02], [-8.027, -5.676, -6.02], [-4.013, -5.676, -6.02], [-8.027, -11.351, -6.02], [-4.013, -11.351, -6.02], [-8.027, -7.095, -4.013], [-4.013, -7.095, -4.013], [-4.013, -1.419, -4.013], [-8.027, -1.419, -4.013], [-6.02, -2.838, -4.013], [-2.007, -2.838, -4.013], [-6.02, -8.514, -4.013], [-10.033, -8.514, -4.013], [-6.02, -4.257, -2.007], [-2.007, -4.257, -2.007], [-6.02, -9.932, -2.007], [-10.033, -9.932, -2.007], [-8.027, -11.351, -2.007], [-4.013, -11.351, -2.007], [-4.013, -5.676, -2.007], [-8.027, -5.676, -2.007], [-4.013, -1.419, 0.0], [-8.027, -1.419, 0.0], [-4.013, -7.095, 0.0], [-8.027, -7.095, 0.0], [-6.02, -8.514, 0.0], [-10.033, -8.514, 0.0], [-2.007, -2.838, 0.0], [-6.02, -2.838, 0.0], [-6.02, -9.932, 2.007], [-10.033, -9.932, 2.007], [-2.007, -4.257, 2.007], [-6.02, -4.257, 2.007], [-4.013, -5.676, 2.007], [-8.027, -5.676, 2.007], [-4.013, -11.351, 2.007], [-8.027, -11.351, 2.007], [-4.013, -7.095, 4.013], [-8.027, -7.095, 4.013], [-8.027, -1.419, 4.013], [-4.013, -1.419, 4.013], [-2.007, -2.838, 4.013], [-6.02, -2.838, 4.013], [-10.033, -8.514, 4.013], [-6.02, -8.514, 4.013], [-2.007, -4.257, 6.02], [-6.02, -4.257, 6.02], [-10.033, -9.932, 6.02], [-6.02, -9.932, 6.02], [-4.013, -11.351, 6.02], [-8.027, -11.351, 6.02], [-8.027, -5.676, 6.02], [-4.013, -5.676, 6.02], [-8.073, -7.112, 8.012], [-3.996, -7.12, 8.018], [-6.034, -8.493, 8.011], [-4.003, -1.388, 8.026], [-8.03, -1.398, 8.032], [-6.005, -2.808, 8.018], [-2.014, -2.823, 8.036], [-10.05, -8.572, 8.066], [-8.045, -5.612, 9.928], [-5.997, -4.293, 9.949], [-3.999, -5.713, 10.001], [-2.046, -4.227, 10.039], [-12.026, -11.314, 10.056], [-4.063, -0.02, 10.071], [-6.073, -9.816, 10.097], [-10.002, -9.841, 10.21], [-8.025, -1.775, 11.844], [-7.974, -6.679, 12.072], [-4.258, -1.492, 12.098], [-6.009, -3.264, 12.171], [-3.945, -6.849, 12.17], [-6.046, -8.339, 12.228], [-2.24, -3.115, 12.25], [-9.904, -8.376, 12.226], [-6.031, -11.248, 12.641], [-7.522, -0.293, 13.936], [-4.175, -4.834, 14.413], [-3.879, -8.85, 14.345], [-8.125, -3.135, 14.483], [-8.198, -7.589, 14.671], [-4.759, -0.521, 14.857], [-1.684, -0.526, 15.804], [-9.642, -5.177, 16.125], [-5.58, -7.14, 16.177], [-5.633, -2.923, 16.328], [-9.68, -9.529, 16.438], [-7.059, -0.532, 17.982], [-6.931, -9.555, 17.951], [-2.982, -7.256, 18.025], [-7.013, -5.091, 18.023], [-2.928, -2.837, 17.923], [-4.331, -9.594, 19.631], [-8.311, -7.342, 19.676], [-4.315, -5.019, 19.673], [-8.361, -2.789, 19.64], [-4.308, -0.521, 19.575], [-5.67, -2.764, 21.369], [-1.676, -0.508, 21.364], [-9.68, -9.581, 21.372], [-5.637, -7.311, 21.391], [-9.683, -5.066, 21.4], [-7.037, -0.47, 23.056], [-7.008, -9.573, 23.082], [-2.967, -7.333, 23.108], [-7.001, -5.072, 23.094], [-3.025, -2.786, 23.082], [-4.359, -5.103, 24.83], [-8.347, -2.754, 24.706], [-4.38, -0.456, 24.73], [-4.364, -9.52, 24.857], [-8.286, -7.356, 24.862]]}}, {"contact_face": "(100)", "contact_strains_percent": [2.2, -3.6], "area_angstrom2": 113.9, "formula": "Ge139Sb30Y34", "electron_barrier_eV": 0.64, "hole_barrier_eV": 0.01, "interface_energy_J_per_m2": 0.91, "k_mesh": [4, 2, 1], "largest_force_eV_per_angstrom": 0.094, "relaxation_settled": true, "thickest_mixed_layer_angstrom": 0.0, "contact_atoms": 64, "contact_atoms_over_3.6_angstrom_from_the_semiconductors": 41, "structure_from_the_learned_potential": {"lattice_angstrom": [[-8.027, 5.676, 0.0], [-4.013, -11.351, 0.0], [-1.954, 5.432, 44.834]], "species": ["Sb", "Sb", "Sb", "Sb", "Y", "Y", "Y", "Y", "Y", "Y", "Sb", "Sb", "Y", "Y", "Ge", "Ge", "Ge", "Ge", "Ge", "Ge", "Ge", "Ge", "Ge", "Ge", "Ge", "Ge", "Ge", "Ge", "Ge", "Ge", "Ge", "Ge", "Ge", "Ge", "Ge", "Ge", "Ge", "Ge", "Ge", "Ge", "Ge", "Ge", "Ge", "Ge", "Ge", "Ge", "Ge", "Ge", "Ge", "Ge", "Ge", "Ge", "Ge", "Ge", "Ge", "Ge", "Ge", "Ge", "Ge", "Ge", "Ge", "Ge", "Ge", "Ge", "Ge", "Ge", "Ge", "Ge", "Ge", "Ge", "Ge", "Ge", "Ge", "Ge", "Ge", "Ge", "Ge", "Ge", "Ge", "Ge", "Ge", "Ge", "Ge", "Ge", "Ge", "Ge", "Ge", "Ge", "Ge", "Ge", "Ge", "Ge", "Ge", "Ge", "Ge", "Ge", "Ge", "Ge", "Ge", "Ge", "Ge", "Ge", "Ge", "Ge", "Ge", "Ge", "Ge", "Ge", "Ge", "Ge", "Ge", "Ge", "Ge", "Ge", "Ge", "Ge", "Ge", "Ge", "Ge", "Ge", "Ge", "Ge", "Ge", "Ge", "Ge", "Ge", "Ge", "Ge", "Ge", "Ge", "Ge", "Ge", "Ge", "Ge", "Ge", "Ge", "Ge", "Ge", "Ge", "Ge", "Ge", "Ge", "Ge", "Ge", "Ge", "Ge", "Ge", "Ge", "Ge", "Ge", "Ge", "Ge", "Ge", "Y", "Y", "Sb", "Y", "Sb", "Y", "Y", "Y", "Y", "Y", "Sb", "Sb", "Sb", "Sb", "Y", "Y", "Y", "Y", "Y", "Y", "Sb", "Sb", "Sb", "Sb", "Sb", "Sb", "Y", "Y", "Y", "Y", "Y", "Y", "Sb", "Sb", "Sb", "Sb", "Sb", "Sb", "Y", "Y", "Y", "Y", "Y", "Y", "Sb", "Sb", "Sb", "Sb", "Sb", "Sb"], "cartesian_positions_angstrom": [[-10.037, -1.173, -17.517], [-3.982, -3.075, -17.516], [-6.022, 0.725, -17.394], [-7.996, -4.978, -17.393], [-10.909, -4.057, -17.295], [-3.11, -0.193, -17.285], [-7.01, -2.126, -17.334], [-5.042, -5.898, -17.13], [-8.978, 1.651, -17.129], [-5.003, 3.55, -16.679], [-8.07, 4.525, -16.684], [-5.948, -8.77, -16.676], [-9.933, -1.533, -14.589], [-4.101, -2.717, -14.586], [-7.628, 0.034, -14.297], [-6.407, -4.279, -14.296], [-8.172, -6.054, -14.234], [-5.863, 1.802, -14.237], [-4.034, 0.122, -14.248], [-9.997, -4.369, -14.243], [-0.007, -0.024, -14.153], [-5.995, -9.901, -14.152], [-1.822, -4.251, -14.173], [-4.186, -5.675, -14.17], [-6.043, -8.47, -12.112], [-7.993, 4.22, -12.115], [-6.048, -2.886, -12.116], [-7.988, -1.365, -12.119], [-4.036, -7.063, -12.084], [-1.97, -2.868, -12.085], [-10.036, -2.934, -12.062], [-3.992, -1.317, -12.066], [-5.983, 2.816, -12.016], [-8.052, -7.065, -12.012], [-6.007, -9.912, -10.102], [-0.009, -0.017, -10.102], [-5.997, -4.235, -10.054], [-2.005, -4.257, -10.048], [-8.04, -0.019, -10.056], [-4.005, -5.672, -10.048], [-6.048, 1.418, -10.025], [-7.992, -5.669, -10.021], [-10.027, -4.281, -10.017], [-4.016, 0.027, -10.019], [-6.02, -8.527, -8.049], [-8.023, 4.272, -8.051], [-1.995, -2.84, -8.035], [-6.013, -2.835, -8.033], [-4.02, -7.092, -8.036], [-6.022, 2.838, -8.022], [-10.04, -2.833, -8.027], [-8.029, -1.42, -8.035], [-8.022, -7.095, -8.023], [-4.002, -1.422, -8.028], [-6.02, -4.257, -6.02], [-6.02, 1.419, -6.02], [-2.007, -4.257, -6.02], [-2.007, 1.419, -6.02], [-10.033, -4.257, -6.02], [-4.013, 0.0, -6.02], [-8.027, -5.676, -6.02], [0.0, 0.0, -6.02], [-4.013, -5.676, -6.02], [-8.027, 0.0, -6.02], [-4.013, -1.419, -4.013], [-8.027, -7.095, -4.013], [-8.027, 4.257, -4.013], [-4.013, -7.095, -4.013], [-8.027, -1.419, -4.013], [-6.02, -8.514, -4.013], [-6.02, -2.838, -4.013], [-10.033, -2.838, -4.013], [-2.007, -2.838, -4.013], [-6.02, 2.838, -4.013], [-2.007, 1.419, -2.007], [-6.02, -4.257, -2.007], [-10.033, -4.257, -2.007], [-2.007, -4.257, -2.007], [-6.02, 1.419, -2.007], [-4.013, -5.676, -2.007], [-4.013, 0.0, -2.007], [-8.027, 0.0, -2.007], [0.0, 0.0, -2.007], [-8.027, -5.676, -2.007], [-4.013, -7.095, 0.0], [-4.013, -1.419, 0.0], [-8.027, -1.419, 0.0], [-8.027, 4.257, 0.0], [-8.027, -7.095, 0.0], [-2.007, -2.838, 0.0], [-6.02, -8.514, 0.0], [-6.02, 2.838, 0.0], [-10.033, -2.838, 0.0], [-6.02, -2.838, 0.0], [-2.007, -4.257, 2.007], [-2.007, 1.419, 2.007], [-6.02, 1.419, 2.007], [-10.033, -4.257, 2.007], [-6.02, -4.257, 2.007], [0.0, 0.0, 2.007], [-4.013, -5.676, 2.007], [-8.027, -5.676, 2.007], [-8.027, 0.0, 2.007], [-4.013, 0.0, 2.007], [-8.027, 4.257, 4.013], [-4.013, -7.095, 4.013], [-8.027, -7.095, 4.013], [-8.027, -1.419, 4.013], [-4.013, -1.419, 4.013], [-10.033, -2.838, 4.013], [-2.007, -2.838, 4.013], [-6.02, -2.838, 4.013], [-6.02, 2.838, 4.013], [-6.02, -8.514, 4.013], [-10.033, -4.257, 6.02], [-2.007, -4.257, 6.02], [-6.02, -4.257, 6.02], [-6.02, 1.419, 6.02], [-2.007, 1.419, 6.02], [-8.027, 0.0, 6.02], [0.0, 0.0, 6.02], [-4.013, 0.0, 6.02], [-8.027, -5.676, 6.02], [-4.013, -5.676, 6.02], [-8.006, 4.151, 7.885], [-2.069, -2.771, 7.94], [-6.007, -8.499, 8.032], [-8.028, -7.089, 8.051], [-3.977, -7.083, 8.053], [-6.016, -2.85, 8.049], [-8.015, -1.414, 8.054], [-10.025, -2.863, 8.068], [-5.985, 2.775, 8.094], [-4.085, -1.321, 8.123], [-0.144, -0.295, 9.904], [-1.886, -4.087, 9.959], [-2.036, 1.409, 10.025], [-10.058, -4.352, 10.053], [-6.016, -4.278, 10.051], [-3.991, -5.687, 10.096], [-8.002, -5.736, 10.106], [-7.934, -0.031, 10.107], [-4.104, 0.102, 10.214], [-6.086, 1.605, 10.305], [-1.583, -2.408, 11.926], [-3.94, -1.642, 12.025], [-6.179, -8.712, 12.227], [-4.143, -7.212, 12.247], [-9.934, -2.977, 12.235], [-7.767, -1.554, 12.255], [-5.871, -3.209, 12.254], [-8.004, -6.923, 12.279], [-6.314, 3.397, 12.265], [-3.974, -10.688, 12.389], [-1.943, -5.468, 12.409], [-5.871, 2.267, 14.825], [-0.841, -2.426, 14.853], [-3.93, -1.348, 14.852], [-2.814, 1.472, 15.12], [-5.059, -4.234, 15.072], [-8.821, -6.178, 15.116], [-2.928, -8.065, 15.18], [-7.024, -0.539, 15.147], [-7.983, -3.338, 15.284], [-5.897, -7.076, 15.314], [-3.88, -10.947, 15.32], [-1.976, -5.187, 15.334], [-7.955, -3.312, 18.323], [-5.934, -7.083, 18.341], [-3.941, -10.876, 18.333], [-5.968, 2.379, 18.101], [-3.916, -1.41, 18.106], [-1.93, -5.206, 18.336], [-2.949, 1.429, 18.231], [-0.93, -2.364, 18.112], [-6.934, -0.464, 18.242], [-4.934, -4.228, 18.23], [-2.934, -8.042, 18.333], [-8.958, -6.161, 18.255], [-8.955, -6.154, 21.355], [-2.936, 1.423, 21.365], [-0.929, -2.365, 21.276], [-6.951, -0.475, 21.37], [-4.946, -4.25, 21.34], [-2.936, -8.041, 21.456], [-3.939, -1.412, 21.23], [-1.935, -5.201, 21.375], [-7.957, -3.31, 21.439], [-5.944, -7.09, 21.448], [-3.943, -10.877, 21.373], [-5.949, 2.362, 21.23], [-5.964, 2.357, 24.3], [-3.925, -1.417, 24.3], [-1.93, -5.216, 24.429], [-7.989, -3.31, 24.516], [-5.915, -7.1, 24.525], [-3.948, -10.87, 24.428], [-4.98, -4.251, 24.467], [-2.938, -8.042, 24.64], [-8.927, -6.156, 24.477], [-2.953, 1.442, 24.515], [-0.933, -2.367, 24.387], [-6.94, -0.498, 24.517]]}, "structure_relaxed_in_r2scan": {"lattice_angstrom": [[-8.027, 5.676, 0.0], [-4.013, -11.351, 0.0], [-1.945, 5.44, 44.819]], "species": ["Sb", "Sb", "Sb", "Sb", "Y", "Y", "Y", "Y", "Y", "Y", "Sb", "Sb", "Y", "Y", "Ge", "Ge", "Ge", "Ge", "Ge", "Ge", "Ge", "Ge", "Ge", "Ge", "Ge", "Ge", "Ge", "Ge", "Ge", "Ge", "Ge", "Ge", "Ge", "Ge", "Ge", "Ge", "Ge", "Ge", "Ge", "Ge", "Ge", "Ge", "Ge", "Ge", "Ge", "Ge", "Ge", "Ge", "Ge", "Ge", "Ge", "Ge", "Ge", "Ge", "Ge", "Ge", "Ge", "Ge", "Ge", "Ge", "Ge", "Ge", "Ge", "Ge", "Ge", "Ge", "Ge", "Ge", "Ge", "Ge", "Ge", "Ge", "Ge", "Ge", "Ge", "Ge", "Ge", "Ge", "Ge", "Ge", "Ge", "Ge", "Ge", "Ge", "Ge", "Ge", "Ge", "Ge", "Ge", "Ge", "Ge", "Ge", "Ge", "Ge", "Ge", "Ge", "Ge", "Ge", "Ge", "Ge", "Ge", "Ge", "Ge", "Ge", "Ge", "Ge", "Ge", "Ge", "Ge", "Ge", "Ge", "Ge", "Ge", "Ge", "Ge", "Ge", "Ge", "Ge", "Ge", "Ge", "Ge", "Ge", "Ge", "Ge", "Ge", "Ge", "Ge", "Ge", "Ge", "Ge", "Ge", "Ge", "Ge", "Ge", "Ge", "Ge", "Ge", "Ge", "Ge", "Ge", "Ge", "Ge", "Ge", "Ge", "Ge", "Ge", "Ge", "Ge", "Ge", "Ge", "Ge", "Ge", "Ge", "Y", "Y", "Sb", "Y", "Sb", "Y", "Y", "Y", "Y", "Y", "Sb", "Sb", "Sb", "Sb", "Y", "Y", "Y", "Y", "Y", "Y", "Sb", "Sb", "Sb", "Sb", "Sb", "Sb", "Y", "Y", "Y", "Y", "Y", "Y", "Sb", "Sb", "Sb", "Sb", "Sb", "Sb", "Y", "Y", "Y", "Y", "Y", "Y", "Sb", "Sb", "Sb", "Sb", "Sb", "Sb"], "cartesian_positions_angstrom": [[-10.032, -1.206, -17.478], [-3.992, -3.042, -17.477], [-6.048, 0.729, -17.363], [-7.976, -4.98, -17.361], [-10.886, -4.084, -17.229], [-3.138, -0.164, -17.226], [-7.012, -2.126, -17.321], [-4.985, -5.873, -17.111], [-9.037, 1.624, -17.107], [-5.006, 3.55, -16.684], [-8.078, 4.506, -16.626], [-5.947, -8.754, -16.623], [-9.961, -1.539, -14.557], [-4.074, -2.711, -14.556], [-7.632, 0.008, -14.288], [-6.403, -4.258, -14.29], [-8.183, -6.039, -14.238], [-5.854, 1.79, -14.237], [-4.027, 0.11, -14.204], [-10.008, -4.359, -14.203], [-0.009, -0.021, -14.112], [-5.999, -9.904, -14.112], [-1.81, -4.265, -14.147], [-4.199, -5.661, -14.149], [-6.036, -8.448, -12.089], [-8.001, 4.197, -12.089], [-6.057, -2.892, -12.096], [-7.98, -1.359, -12.096], [-4.024, -7.049, -12.072], [-1.986, -2.878, -12.07], [-10.022, -2.919, -12.033], [-4.014, -1.331, -12.032], [-5.979, 2.804, -12.01], [-8.058, -7.054, -12.01], [-6.005, -9.918, -10.096], [-0.009, -0.01, -10.096], [-5.997, -4.24, -10.041], [-2.012, -4.256, -10.038], [-8.043, -0.012, -10.041], [-4.002, -5.672, -10.039], [-6.051, 1.418, -10.016], [-7.989, -5.67, -10.016], [-10.023, -4.29, -10.005], [-4.017, 0.037, -10.004], [-6.019, -8.52, -8.049], [-8.024, 4.265, -8.05], [-1.998, -2.837, -8.033], [-6.014, -2.832, -8.03], [-4.018, -7.094, -8.034], [-6.02, 2.839, -8.021], [-10.037, -2.834, -8.024], [-8.029, -1.422, -8.031], [-8.023, -7.093, -8.022], [-4.005, -1.422, -8.024], [-6.02, -4.257, -6.02], [-6.02, 1.419, -6.02], [-2.007, -4.257, -6.02], [-2.007, 1.419, -6.02], [-10.033, -4.257, -6.02], [-4.013, 0.0, -6.02], [-8.027, -5.676, -6.02], [0.0, 0.0, -6.02], [-4.013, -5.676, -6.02], [-8.027, 0.0, -6.02], [-4.013, -1.419, -4.013], [-8.027, -7.095, -4.013], [-8.027, 4.257, -4.013], [-4.013, -7.095, -4.013], [-8.027, -1.419, -4.013], [-6.02, -8.514, -4.013], [-6.02, -2.838, -4.013], [-10.033, -2.838, -4.013], [-2.007, -2.838, -4.013], [-6.02, 2.838, -4.013], [-2.007, 1.419, -2.007], [-6.02, -4.257, -2.007], [-10.033, -4.257, -2.007], [-2.007, -4.257, -2.007], [-6.02, 1.419, -2.007], [-4.013, -5.676, -2.007], [-4.013, 0.0, -2.007], [-8.027, 0.0, -2.007], [0.0, 0.0, -2.007], [-8.027, -5.676, -2.007], [-4.013, -7.095, 0.0], [-4.013, -1.419, 0.0], [-8.027, -1.419, 0.0], [-8.027, 4.257, 0.0], [-8.027, -7.095, 0.0], [-2.007, -2.838, 0.0], [-6.02, -8.514, 0.0], [-6.02, 2.838, 0.0], [-10.033, -2.838, 0.0], [-6.02, -2.838, 0.0], [-2.007, -4.257, 2.007], [-2.007, 1.419, 2.007], [-6.02, 1.419, 2.007], [-10.033, -4.257, 2.007], [-6.02, -4.257, 2.007], [0.0, 0.0, 2.007], [-4.013, -5.676, 2.007], [-8.027, -5.676, 2.007], [-8.027, 0.0, 2.007], [-4.013, 0.0, 2.007], [-8.027, 4.257, 4.013], [-4.013, -7.095, 4.013], [-8.027, -7.095, 4.013], [-8.027, -1.419, 4.013], [-4.013, -1.419, 4.013], [-10.033, -2.838, 4.013], [-2.007, -2.838, 4.013], [-6.02, -2.838, 4.013], [-6.02, 2.838, 4.013], [-6.02, -8.514, 4.013], [-10.033, -4.257, 6.02], [-2.007, -4.257, 6.02], [-6.02, -4.257, 6.02], [-6.02, 1.419, 6.02], [-2.007, 1.419, 6.02], [-8.027, 0.0, 6.02], [0.0, 0.0, 6.02], [-4.013, 0.0, 6.02], [-8.027, -5.676, 6.02], [-4.013, -5.676, 6.02], [-8.003, 4.146, 7.882], [-2.073, -2.763, 7.933], [-6.006, -8.492, 8.02], [-8.031, -7.097, 8.042], [-3.972, -7.088, 8.036], [-6.017, -2.854, 8.049], [-8.02, -1.428, 8.048], [-10.039, -2.878, 8.06], [-5.989, 2.772, 8.1], [-4.083, -1.326, 8.125], [-0.172, -0.282, 9.888], [-1.902, -4.116, 9.929], [-2.021, 1.443, 10.022], [-10.051, -4.363, 10.037], [-6.014, -4.282, 10.049], [-3.988, -5.684, 10.057], [-8.007, -5.744, 10.091], [-7.95, -0.056, 10.094], [-4.084, 0.12, 10.216], [-6.096, 1.585, 10.312], [-1.517, -2.398, 11.852], [-3.894, -1.645, 12.004], [-6.156, -8.659, 12.226], [-4.099, -7.177, 12.2], [-9.942, -2.983, 12.187], [-7.781, -1.573, 12.249], [-5.86, -3.202, 12.247], [-7.969, -6.912, 12.265], [-6.284, 3.409, 12.222], [-3.986, -10.625, 12.375], [-1.921, -5.445, 12.41], [-5.905, 2.276, 14.822], [-0.851, -2.398, 14.931], [-3.924, -1.341, 14.81], [-2.829, 1.481, 15.097], [-5.064, -4.233, 15.068], [-8.845, -6.183, 15.09], [-2.94, -8.052, 15.173], [-7.035, -0.54, 15.126], [-7.993, -3.339, 15.264], [-5.907, -7.068, 15.3], [-3.879, -10.932, 15.286], [-1.992, -5.168, 15.303], [-7.954, -3.304, 18.309], [-5.937, -7.087, 18.328], [-3.926, -10.879, 18.313], [-5.951, 2.383, 18.145], [-3.93, -1.409, 18.154], [-1.943, -5.188, 18.317], [-2.94, 1.42, 18.212], [-0.933, -2.359, 18.132], [-6.937, -0.456, 18.217], [-4.939, -4.227, 18.236], [-2.934, -8.037, 18.315], [-8.948, -6.156, 18.25], [-8.958, -6.146, 21.353], [-2.935, 1.427, 21.352], [-0.931, -2.362, 21.298], [-6.952, -0.469, 21.355], [-4.941, -4.248, 21.347], [-2.936, -8.038, 21.436], [-3.94, -1.406, 21.257], [-1.936, -5.2, 21.369], [-7.956, -3.306, 21.426], [-5.942, -7.087, 21.436], [-3.939, -10.876, 21.365], [-5.947, 2.366, 21.257], [-5.945, 2.366, 24.333], [-3.946, -1.412, 24.332], [-1.934, -5.21, 24.437], [-7.973, -3.305, 24.489], [-5.929, -7.094, 24.498], [-3.944, -10.864, 24.436], [-4.978, -4.255, 24.498], [-2.938, -8.037, 24.646], [-8.924, -6.142, 24.501], [-2.941, 1.445, 24.515], [-0.933, -2.361, 24.392], [-6.949, -0.492, 24.515]]}}, {"contact_face": "(110)", "contact_strains_percent": [5.5, 5.5], "area_angstrom2": 91.1, "formula": "Ge101Sb18Y23", "electron_barrier_eV": 0.51, "hole_barrier_eV": 0.14, "interface_energy_J_per_m2": 0.68, "k_mesh": [4, 2, 1], "largest_force_eV_per_angstrom": 0.106, "relaxation_settled": true, "thickest_mixed_layer_angstrom": 1.7, "contact_atoms": 41, "contact_atoms_over_3.6_angstrom_from_the_semiconductors": 26, "structure_from_the_learned_potential": {"lattice_angstrom": [[8.027, 0.0, 0.0], [0.0, 11.351, 0.0], [-2.135, 2.85, 39.72]], "species": ["Sb", "Sb", "Y", "Y", "Sb", "Y", "Y", "Ge", "Y", "Ge", "Ge", "Y", "Ge", "Ge", "Y", "Ge", "Ge", "Ge", "Ge", "Ge", "Ge", "Ge", "Ge", "Ge", "Ge", "Ge", "Ge", "Ge", "Ge", "Ge", "Ge", "Ge", "Ge", "Ge", "Ge", "Ge", "Ge", "Ge", "Ge", "Ge", "Ge", "Ge", "Ge", "Ge", "Ge", "Ge", "Ge", "Ge", "Ge", "Ge", "Ge", "Ge", "Ge", "Ge", "Ge", "Ge", "Ge", "Ge", "Ge", "Ge", "Ge", "Ge", "Ge", "Ge", "Ge", "Ge", "Ge", "Ge", "Ge", "Ge", "Ge", "Ge", "Ge", "Ge", "Ge", "Ge", "Ge", "Ge", "Ge", "Ge", "Ge", "Ge", "Ge", "Ge", "Ge", "Ge", "Ge", "Ge", "Ge", "Ge", "Ge", "Ge", "Ge", "Ge", "Ge", "Ge", "Ge", "Ge", "Ge", "Ge", "Ge", "Ge", "Ge", "Ge", "Ge", "Ge", "Ge", "Ge", "Ge", "Ge", "Ge", "Y", "Sb", "Y", "Sb", "Sb", "Y", "Y", "Sb", "Y", "Y", "Sb", "Y", "Sb", "Y", "Y", "Y", "Sb", "Sb", "Sb", "Y", "Y", "Y", "Sb", "Sb", "Sb", "Y", "Y", "Y", "Sb", "Sb", "Sb"], "cartesian_positions_angstrom": [[6.368, 7.767, -14.832], [1.056, 3.909, -14.55], [6.58, 1.651, -14.642], [3.702, 5.908, -14.664], [3.803, 0.034, -14.551], [1.088, 9.533, -14.603], [7.766, 6.238, -12.696], [2.472, 7.702, -12.65], [3.1, 2.37, -12.632], [7.678, 11.025, -12.583], [4.822, 4.785, -12.324], [5.18, 9.383, -12.496], [6.143, 2.712, -12.023], [0.467, 3.418, -11.734], [1.673, 9.799, -10.942], [6.116, 7.248, -10.279], [4.054, -0.148, -10.213], [2.151, 6.892, -10.219], [4.244, 5.631, -10.09], [7.76, 0.25, -10.059], [1.911, 1.541, -10.1], [0.077, 5.53, -9.983], [5.763, 1.567, -9.909], [6.049, 8.455, -8.1], [2.03, 8.471, -8.127], [4.046, 9.936, -8.071], [4.009, 4.315, -8.03], [7.995, 9.949, -8.101], [2.048, 2.822, -8.015], [0.018, 4.206, -7.964], [5.966, 2.907, -7.918], [6.02, 7.095, -6.02], [6.02, 1.419, -6.02], [2.007, 7.095, -6.02], [2.007, 1.419, -6.02], [0.0, 0.0, -6.02], [0.0, 5.676, -6.02], [4.013, 0.0, -6.02], [4.013, 5.676, -6.02], [0.0, 9.932, -4.013], [0.0, 4.257, -4.013], [4.013, 9.932, -4.013], [4.013, 4.257, -4.013], [2.007, 2.838, -4.013], [2.007, 8.514, -4.013], [6.02, 2.838, -4.013], [6.02, 8.514, -4.013], [2.007, 1.419, -2.007], [2.007, 7.095, -2.007], [6.02, 1.419, -2.007], [6.02, 7.095, -2.007], [4.013, 5.676, -2.007], [4.013, 0.0, -2.007], [0.0, 5.676, -2.007], [0.0, 0.0, -2.007], [4.013, 4.257, 0.0], [4.013, 9.932, 0.0], [0.0, 4.257, 0.0], [0.0, 9.932, 0.0], [6.02, 8.514, 0.0], [6.02, 2.838, 0.0], [2.007, 8.514, 0.0], [2.007, 2.838, 0.0], [6.02, 7.095, 2.007], [6.02, 1.419, 2.007], [2.007, 7.095, 2.007], [2.007, 1.419, 2.007], [0.0, 0.0, 2.007], [0.0, 5.676, 2.007], [4.013, 0.0, 2.007], [4.013, 5.676, 2.007], [0.0, 9.932, 4.013], [0.0, 4.257, 4.013], [4.013, 9.932, 4.013], [4.013, 4.257, 4.013], [2.007, 2.838, 4.013], [2.007, 8.514, 4.013], [6.02, 2.838, 4.013], [6.02, 8.514, 4.013], [2.007, 1.419, 6.02], [2.007, 7.095, 6.02], [6.02, 1.419, 6.02], [6.02, 7.095, 6.02], [4.013, 5.676, 6.02], [4.013, 0.0, 6.02], [0.0, 5.676, 6.02], [0.0, 0.0, 6.02], [4.006, 4.197, 7.999], [0.019, 4.236, 8.01], [2.016, 8.564, 8.005], [5.993, 8.532, 8.018], [8.01, 9.943, 8.045], [6.04, 2.799, 8.071], [4.012, 9.984, 8.069], [1.998, 2.786, 8.057], [3.956, 5.666, 9.934], [5.993, 7.042, 9.952], [0.044, 5.712, 9.951], [2.045, 7.137, 9.968], [0.03, 11.266, 10.142], [5.968, 1.418, 10.15], [2.036, 1.444, 10.156], [4.012, 11.29, 10.185], [5.832, 3.347, 11.935], [5.987, 8.161, 12.096], [8.05, 4.501, 12.048], [2.274, 8.421, 12.076], [3.776, 4.665, 12.176], [0.04, 9.532, 12.118], [4.137, 10.071, 12.34], [2.062, 2.828, 12.27], [7.714, 1.32, 12.704], [2.813, 6.813, 14.3], [3.145, 0.918, 14.517], [0.384, 10.48, 14.65], [5.712, 2.792, 14.632], [5.492, 8.719, 14.745], [0.332, 4.866, 14.816], [6.903, 6.75, 16.676], [4.287, 4.871, 16.549], [1.623, 8.528, 16.704], [1.72, 2.874, 16.618], [7.013, 0.979, 16.74], [4.247, 10.529, 16.784], [5.638, 8.603, 18.853], [0.272, 4.811, 18.785], [2.968, 1.095, 18.817], [0.33, 10.444, 18.781], [2.975, 6.665, 18.768], [5.617, 2.979, 18.701], [1.66, 8.536, 20.922], [4.327, 4.844, 20.899], [6.966, 1.021, 20.802], [4.278, 10.501, 20.879], [7.001, 6.688, 20.925], [1.597, 2.983, 20.858], [5.617, 8.607, 22.966], [0.355, 4.807, 23.045], [2.88, 1.099, 22.904], [0.255, 10.538, 22.919], [2.997, 6.658, 23.13], [5.722, 2.871, 22.91]]}, "structure_relaxed_in_r2scan": {"lattice_angstrom": [[8.027, 0.0, 0.0], [0.0, 11.351, 0.0], [-2.053, 2.836, 39.711]], "species": ["Sb", "Sb", "Y", "Y", "Sb", "Y", "Y", "Ge", "Y", "Ge", "Ge", "Y", "Ge", "Ge", "Y", "Ge", "Ge", "Ge", "Ge", "Ge", "Ge", "Ge", "Ge", "Ge", "Ge", "Ge", "Ge", "Ge", "Ge", "Ge", "Ge", "Ge", "Ge", "Ge", "Ge", "Ge", "Ge", "Ge", "Ge", "Ge", "Ge", "Ge", "Ge", "Ge", "Ge", "Ge", "Ge", "Ge", "Ge", "Ge", "Ge", "Ge", "Ge", "Ge", "Ge", "Ge", "Ge", "Ge", "Ge", "Ge", "Ge", "Ge", "Ge", "Ge", "Ge", "Ge", "Ge", "Ge", "Ge", "Ge", "Ge", "Ge", "Ge", "Ge", "Ge", "Ge", "Ge", "Ge", "Ge", "Ge", "Ge", "Ge", "Ge", "Ge", "Ge", "Ge", "Ge", "Ge", "Ge", "Ge", "Ge", "Ge", "Ge", "Ge", "Ge", "Ge", "Ge", "Ge", "Ge", "Ge", "Ge", "Ge", "Ge", "Ge", "Ge", "Ge", "Ge", "Ge", "Ge", "Ge", "Ge", "Y", "Sb", "Y", "Sb", "Sb", "Y", "Y", "Sb", "Y", "Y", "Sb", "Y", "Sb", "Y", "Y", "Y", "Sb", "Sb", "Sb", "Y", "Y", "Y", "Sb", "Sb", "Sb", "Y", "Y", "Y", "Sb", "Sb", "Sb"], "cartesian_positions_angstrom": [[6.296, 7.803, -14.833], [0.901, 4.009, -14.51], [6.5, 1.668, -14.57], [3.643, 5.956, -14.628], [3.69, 0.083, -14.52], [1.004, 9.6, -14.568], [7.733, 6.42, -12.682], [2.432, 7.754, -12.647], [2.959, 2.472, -12.658], [7.62, 10.994, -12.509], [4.692, 4.832, -12.273], [5.106, 9.411, -12.526], [5.97, 2.771, -12.007], [0.316, 3.468, -11.735], [1.705, 9.856, -10.911], [6.071, 7.252, -10.242], [4.118, -0.202, -10.106], [2.099, 6.917, -10.221], [4.192, 5.669, -10.043], [7.845, 0.349, -10.041], [2.118, 1.487, -10.084], [0.022, 5.523, -10.016], [5.78, 1.575, -9.912], [6.1, 8.453, -8.072], [2.019, 8.478, -8.122], [4.081, 9.873, -8.015], [4.001, 4.312, -8.017], [8.01, 9.995, -8.111], [2.067, 2.801, -8.022], [0.032, 4.189, -7.98], [5.967, 2.908, -7.922], [6.02, 7.095, -6.02], [6.02, 1.419, -6.02], [2.007, 7.095, -6.02], [2.007, 1.419, -6.02], [0.0, 0.0, -6.02], [0.0, 5.676, -6.02], [4.013, 0.0, -6.02], [4.013, 5.676, -6.02], [0.0, 9.932, -4.013], [0.0, 4.257, -4.013], [4.013, 9.932, -4.013], [4.013, 4.257, -4.013], [2.007, 2.838, -4.013], [2.007, 8.514, -4.013], [6.02, 2.838, -4.013], [6.02, 8.514, -4.013], [2.007, 1.419, -2.007], [2.007, 7.095, -2.007], [6.02, 1.419, -2.007], [6.02, 7.095, -2.007], [4.013, 5.676, -2.007], [4.013, 0.0, -2.007], [0.0, 5.676, -2.007], [0.0, 0.0, -2.007], [4.013, 4.257, 0.0], [4.013, 9.932, 0.0], [0.0, 4.257, 0.0], [0.0, 9.932, 0.0], [6.02, 8.514, 0.0], [6.02, 2.838, 0.0], [2.007, 8.514, 0.0], [2.007, 2.838, 0.0], [6.02, 7.095, 2.007], [6.02, 1.419, 2.007], [2.007, 7.095, 2.007], [2.007, 1.419, 2.007], [0.0, 0.0, 2.007], [0.0, 5.676, 2.007], [4.013, 0.0, 2.007], [4.013, 5.676, 2.007], [0.0, 9.932, 4.013], [0.0, 4.257, 4.013], [4.013, 9.932, 4.013], [4.013, 4.257, 4.013], [2.007, 2.838, 4.013], [2.007, 8.514, 4.013], [6.02, 2.838, 4.013], [6.02, 8.514, 4.013], [2.007, 1.419, 6.02], [2.007, 7.095, 6.02], [6.02, 1.419, 6.02], [6.02, 7.095, 6.02], [4.013, 5.676, 6.02], [4.013, 0.0, 6.02], [0.0, 5.676, 6.02], [0.0, 0.0, 6.02], [4.017, 4.209, 7.992], [0.025, 4.254, 8.018], [2.019, 8.551, 8.019], [6.0, 8.507, 8.025], [8.009, 9.915, 8.022], [6.051, 2.811, 8.062], [4.022, 9.961, 8.052], [2.003, 2.801, 8.042], [3.984, 5.619, 9.952], [5.993, 7.037, 9.968], [0.061, 5.717, 9.972], [2.084, 7.114, 9.984], [0.066, 11.264, 10.107], [5.983, 1.4, 10.129], [2.051, 1.446, 10.119], [4.01, 11.284, 10.149], [5.845, 3.324, 11.853], [5.967, 8.241, 12.076], [8.107, 4.429, 12.03], [2.303, 8.393, 12.1], [3.824, 4.69, 12.226], [0.069, 9.534, 12.084], [4.096, 10.117, 12.33], [2.126, 2.803, 12.225], [7.758, 1.322, 12.668], [2.75, 6.943, 14.411], [3.128, 0.945, 14.543], [0.346, 10.489, 14.629], [5.726, 2.795, 14.579], [5.468, 8.717, 14.762], [0.312, 4.924, 14.801], [6.874, 6.77, 16.681], [4.268, 4.872, 16.564], [1.585, 8.621, 16.758], [1.684, 2.915, 16.6], [6.996, 1.011, 16.73], [4.254, 10.556, 16.778], [5.609, 8.629, 18.859], [0.256, 4.838, 18.795], [2.937, 1.108, 18.811], [0.281, 10.497, 18.799], [2.946, 6.696, 18.751], [5.607, 2.992, 18.7], [1.62, 8.569, 20.945], [4.29, 4.846, 20.908], [6.941, 1.06, 20.845], [4.243, 10.53, 20.876], [6.968, 6.709, 20.929], [1.58, 3.008, 20.87], [5.59, 8.641, 22.959], [0.318, 4.842, 23.067], [2.858, 1.116, 22.928], [0.234, 10.554, 22.946], [2.962, 6.672, 23.137], [5.682, 2.905, 22.935]]}}], "notes_on_the_results": {"notes": ["at electron barriers under 0.28 eV the Fermi level is inside r²SCAN's own conduction band, whose electrons may hold the barrier up", "at hole barriers under 0.02 eV the Fermi level is inside r²SCAN's own valence band, whose holes may hold the barrier up", "in 1 of its 3 cells the two crystals have mixed, so the interface isn't abrupt: the barrier there is that of the mixed layer found, and not of the contact's own crystal and face, and the interface energy includes the heat of that reaction, as far as this thin cell and short search let it go", "the search could add or remove atoms at the chemical potentials given, as if from a reservoir, and the interface energy includes what that gained; had the two crystals been their only source, with pure elements left over, the same cells would give 1.32 J/m², or less if those elements reacted in turn"]}, "run_times": ["structure search with the learned potential PET-MAD, 3 runs (142 to 203 atoms): 604 to 708 s each on 16 vCPUs (AMD EPYC).", "r²SCAN relaxation in our DFT code, 2 runs (142 to 146 atoms): 162 to 298 s each on 16 vCPUs (AMD EPYC, Intel Xeon).", "r²SCAN single point in our DFT code (146 atoms): 351 s on 60 vCPUs (Intel Xeon).", "r²SCAN relaxation in our DFT code (203 atoms): 233 s on 60 vCPUs (Intel Xeon).", "r²SCAN single point in our DFT code (203 atoms): 141 s on 60 vCPUs (AMD EPYC).", "r²SCAN single point in our DFT code (142 atoms): 152 s on 16 vCPUs (AMD EPYC)."]}